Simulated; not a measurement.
{"formula": "ZrP2S6", "space_group": "P4_2/m", "property": "core-level shift in X-ray photoemission", "of": {"line": "P 2p", "reference": "CoP, in space group 62"}, "method": {"name": "r²SCAN without spin–orbit coupling, with a core electron taken out of one atom in a supercell of 36 atoms, and the valence electrons relaxed (ΔSCF). Our own script subtracts the reference crystal's result", "program": "VASP 6.6.1, with our DFT code and pydefect 0.10.1 for a charged supercell's images", "known_error": "In our tests on 31 lines of mostly covalent crystals with a gap and no oxygen or halogen, it missed the measured shifts by 0.3 eV on average, usually too high, and by about 0.9 in diamond, AlN and ZnS, while in ionic oxides most shifts were about 1 eV too high."}, "notes": ["The hole leaves the supercell charged. The screening part includes a correction of +0.39 eV for its periodic images, with the electrons' permittivity of 5.0 to 6.9 that our DFT code gives in r²SCAN.", "Counted from the valence band's top, as the known error's measurements of such crystals are too, a shift tells as much of that top as of the atom's charge. Counted from the Fermi level, as most spectra are, the line would lie higher by up to that top's real distance from the conduction band. The top is r²SCAN's, whose error differs between kinds of state, so a small shift between two crystals with unlike tops may be the functional's.", "A positive shift is a higher binding energy than the reference's. The initial-state part is from the level's depth in the ground state, and the screening part is positive where the hole is screened less well than in the reference. Satellites, vibrations and surfaces are left out.", "The level's depth is from the crystal's own cell, and the screening part from two runs of the supercell with the same settings, with the hole and without. There the hole's atom is a species of its own, and the others may have softer PAW files.", "The reference was calculated at its measured structure.", "The remaining notes are on the crystal's structure and ground state.", "The gap in r²SCAN is typically 20 to 30% too narrow, by our tests."], "structure": {"cell": {"a": 6.8, "c": 9.548}, "sites": [["Zr", "2e", 0, 0, 0.25], ["P", "4j", 0.0554, 0.3431, 0], ["S", "4j", 0.1807, 0.8405, 0], ["S", "8k", 0.207, 0.3066, 0.1791]], "relaxed_in": "r²SCAN", "starting_structure": "a calculated one from the Materials Project"}, "values": {"binding_energy_from_the_valence_band_top_eV": 130.52, "binding_energy_shift_eV": 1.02, "initial_state_part_eV": 0.01, "screening_part_eV": 1.01, "counted_from": "the valence band's top", "reference_counted_from": "the Fermi level"}, "ground_state": {"method": "r²SCAN", "program": "our DFT code", "energy_above_hull_meV_per_atom": 0, "magnetic_order": "none"}, "run_times": {"this_property": ["Our DFT code, r²SCAN DFPT permittivity and Born charges with their ground state (18 atoms, 54 k-points, further k-points of its own for the field's response): 27 s on 16 vCPUs (AMD EPYC).", "pydefect, image-charge correction: 2 s on 4 vCPUs (AMD EPYC).", "Its runs, timed or not, include those on its reference."]}}